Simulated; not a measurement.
{"formula": "Ca3TeO6", "space_group": "R-3", "property": "phonon spectrum", "method": {"name": "harmonic phonons by finite displacements in r²SCAN", "program": "The DFT code for the forces and phonopy 4.13 for the interpolation, with our own scripts for the force constants and sums", "known_error": "In our tests of r²SCAN on insulators without moments, the highest optical frequency at Γ, without any longitudinal shift, was typically 1.3% from the measured one (91 crystals) and the entropy at 298 K 1.2% (62), with nine in ten within about 6 and 4%, but one soft polar mode was 30% too low."}, "notes": ["The force constants are from frozen waves at 4 distinct wavevectors, on a superlattice that is at least 11 Å across.", "The LO–TO splitting is from Born charges and ε∞ found by perturbation theory with r²SCAN.", "The optical frequencies at Γ are without the shift of the longitudinal modes.", "The sums over the modes are given whether or not the crystal survives to each temperature, and leave out anharmonicity and thermal expansion.", "An instability between the calculated wavevectors could be missed, as could a weak one to a uniform strain.", "The Debye temperature is that of a Debye spectrum with the same mean frequency, and can lie far from the usual one, which rests on the sound waves.", "The dispersion's lines are in the reciprocal axes of the conventional cell, and run from Γ up to the wave that doubles the primitive cell. A point with * is interpolated, which is least sure for the lowest branches, and can make a real mode imaginary. At ζ = 0 the longitudinal modes have their shift for that direction.", "Wavevectors q are in the reciprocal axes of the conventional cell.", "The values leave out spin–orbit coupling.", "The remaining notes are on the crystal's structure and ground state.", "The gap in r²SCAN is typically 20 to 30% too narrow, by our tests."], "caution": "The crystal's structure or ground state is in some doubt; see the notes after the results.", "structure": {"cell": {"a": 5.771, "c": 13.804}, "sites": [["Ca", "3a", 0, 0, 0], ["Ca", "6c", 0, 0, 0.2691], ["Te", "3b", 0, 0, 0.5], ["O", "18f", 0.0421, 0.2887, 0.5821]], "relaxed_in": "r²SCAN", "starting_structure": "a calculated one from the Alexandria database"}, "values": {"has_imaginary_modes": false, "highest_frequency_cm-1": 748, "optical_frequencies_at_gamma_cm-1": [136, 136, 146, 154, 194, 194, 237, 261, 261, 272, 272, 292, 292, 299, 355, 389, 413, 418, 418, 452, 452, 603, 603, 646, 648, 648, 733], "highest_longitudinal_frequency_at_gamma_cm-1": 748, "frequencies_at_zone_boundary_cm-1": {"q = (0, 0, 3/2)": [78, 78, 126, 126, 129, 130, 206, 213, 213, 244, 244, 256, 277, 291, 291, 298, 298, 376, 429, 429, 437, 441, 441, 454, 611, 611, 642, 642, 733, 745], "q = (1/2, 0, 1/2)": [82, 86, 107, 115, 125, 157, 167, 173, 197, 205, 208, 249, 292, 295, 303, 313, 314, 350, 391, 401, 422, 447, 485, 500, 595, 626, 648, 651, 726, 740], "q = (0, 1/2, 1)": [89, 100, 109, 127, 135, 157, 173, 177, 184, 198, 213, 233, 256, 280, 316, 316, 332, 365, 384, 422, 444, 451, 467, 498, 611, 637, 654, 668, 689, 733]}, "dispersion_cm-1": {"(ζ, 0, 0)": {"ζ = 0": [0, 0, 0, 136, 136, 146, 154, 194, 220, 237, 261, 261, 272, 279, 292, 299, 312, 355, 389, 413, 418, 452, 452, 513, 603, 603, 646, 648, 733, 748], "ζ = 3/4*": [90, 93, 106, 117, 133, 159, 173, 179, 200, 215, 236, 250, 283, 289, 299, 308, 320, 370, 392, 414, 425, 446, 471, 485, 610, 617, 644, 654, 728, 734], "ζ = 3/2": [89, 100, 109, 127, 135, 157, 173, 177, 184, 198, 213, 233, 256, 280, 316, 316, 332, 365, 384, 422, 444, 451, 467, 498, 611, 637, 654, 668, 689, 733]}, "(ζ, ζ, 0)": {"ζ = 0": [0, 0, 0, 136, 136, 146, 154, 194, 220, 237, 261, 261, 272, 279, 292, 299, 312, 355, 389, 413, 418, 452, 452, 513, 603, 603, 646, 648, 733, 748], "ζ = 1/3*": [79, 95, 111, 121, 133, 148, 153, 170, 178, 209, 226, 245, 272, 292, 308, 318, 322, 355, 386, 408, 431, 449, 488, 494, 604, 637, 648, 658, 708, 737], "ζ = 1/2": [89, 100, 109, 127, 135, 157, 173, 177, 184, 198, 213, 233, 256, 280, 316, 316, 332, 365, 384, 422, 444, 451, 467, 498, 611, 637, 654, 668, 689, 733]}, "(0, 0, ζ)": {"ζ = 0": [0, 0, 0, 136, 136, 154, 194, 194, 209, 261, 261, 272, 272, 292, 292, 295, 299, 358, 413, 418, 418, 452, 452, 458, 603, 603, 648, 648, 733, 744], "ζ = 3/4*": [57, 57, 102, 126, 126, 151, 187, 206, 206, 250, 250, 277, 278, 278, 290, 300, 300, 367, 421, 421, 428, 450, 450, 455, 607, 607, 646, 646, 733, 744], "ζ = 3/2": [78, 78, 126, 126, 129, 130, 206, 213, 213, 244, 244, 256, 277, 291, 291, 298, 298, 376, 429, 429, 437, 441, 441, 454, 611, 611, 642, 642, 733, 745]}}, "density_of_states": {"bin_width_cm-1": 40, "percent_of_modes": [0, 3, 8, 9, 8, 8, 6, 11, 4, 5, 7, 6, 4, 0, 0, 6, 7, 2, 5]}, "mean_frequency_cm-1": 347, "mean_frequency_by_element_cm-1": {"Ca": 220, "Te": 263, "O": 424}, "debye_temperature_of_the_mean_frequency_K": 665, "widest_gap_cm-1": 82, "branch_groups": [{"branches": 17, "range_cm-1": [0, 337], "kinetic_energy_percent": {"Ca": 50, "O": 38, "Te": 12}}, {"branches": 1, "range_cm-1": [346, 376], "kinetic_energy_percent": {"O": 80, "Ca": 13}}, {"branches": 6, "range_cm-1": [383, 513], "kinetic_energy_percent": {"O": 84}}, {"branches": 4, "range_cm-1": [595, 668], "kinetic_energy_percent": {"O": 95}}, {"branches": 2, "range_cm-1": [689, 748], "kinetic_energy_percent": {"O": 93}}], "zero_point_energy_meV_per_atom": 64.5, "vibrational_free_energy_meV_per_atom": {"50 K": 64, "100 K": 63, "200 K": 53, "298 K": 37, "600 K": -52, "1000 K": -224}, "vibrational_entropy_J_per_K_mol_atoms": {"50 K": 1.2, "100 K": 4.8, "200 K": 13.0, "298 K": 20.0, "600 K": 35.1, "1000 K": 47.3}, "isochoric_heat_capacity_J_per_K_mol_atoms": {"50 K": 2.9, "100 K": 8.2, "200 K": 15.5, "298 K": 19.3, "600 K": 23.2, "1000 K": 24.3}, "isochoric_specific_heat_at_298_K_J_per_g_K": 0.562, "mean_on_site_force_constant_N_per_m": {"Ca": 136, "Te": 772, "O": 206}, "rms_displacement_along_one_axis_at_298_K_Å": {"Ca": 0.088, "Te": 0.057, "O": 0.097}, "rms_displacement_along_one_axis_at_0_K_Å": {"Ca": 0.049, "Te": 0.028, "O": 0.06}, "rms_displacement_by_axis_at_298_K_Å": {"Ca": {"c": 0.1, "perpendicular to c": 0.081}, "Te": {"c": 0.061, "perpendicular to c": 0.056}, "O": {"c": 0.106, "perpendicular to c": 0.092}}}, "ground_state": {"method": "r²SCAN", "program": "dft", "energy_above_hull_meV_per_atom": 30, "magnetic_order": "none"}, "notes_on_the_results": {"notes": ["The zone's boundary is listed only where a wave doubles the cell. The softest mode there has 66% of its kinetic energy on O and 34% on Ca. O moves furthest.", "The remaining notes are on the crystal's structure and ground state.", "The crystal lies 30 meV per atom above another structure of this formula, one built by analogy with a form of Mg₃TeO₆, in space group R-3 too but with its atoms arranged differently.", "Another structure of this formula, one from the Materials Project in space group P2_1/c, lies 28 meV per atom below the crystal."]}, "run_times": {"this_property": ["r²SCAN single point, 51 runs: from 7 s (10 atoms, 4×4×4 k-mesh) to 24 s (20 atoms, 32 k-points) on 4 vCPUs, summing to 13 min.", "r²SCAN DFPT permittivity and Born charges with their ground state (10 atoms, 4×4×4 k-mesh, further k-points of its own for the field's response): 7 s on 16 vCPUs (AMD EPYC).", "phonopy, phonon spectrum and thermal properties from given force constants (10 atoms): 3 s on 4 vCPUs (Intel Xeon).", "phonopy, phonon density of states from given force constants (10 atoms): 2 s on 4 vCPUs (Intel Xeon).", "phonopy, phonon dispersion from given force constants (10 atoms): 2 s on 4 vCPUs (Intel Xeon).", "Together these used 55 vCPU-minutes."]}}